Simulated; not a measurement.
{"material": "amorphous SiO₂/largely crystalline HfO₂ with an oxide layer of Al, at 10.9×10¹⁴ cations/cm²", "family": "thinner and thicker dipole layers between amorphous silica and largely crystalline hafnia", "design": {"dopant": "Al", "codopant": null, "share": 50, "cations": 12}, "added_cations_1e14_per_cm2": {"Al": 10.88}, "method": "Learned potentials made this structure. NEP89 quenched the two films, and PET-MAD relaxed them, and then, with every mass set to 25 u, melted the middle of the stack at 5000 K, held it at 3200 K for 4.5 ps, cooled it to 1400 K in 9 ps and then to 100 K, and relaxed it. r²SCAN at 500 eV (PAW, Γ point, dipole correction) then relaxed it for up to 12 steps, towards 0.12 eV/Å. Atoms tagged 0 stayed where the potentials put them, and those tagged 2 moved as one body. The undoped stacks' and crystalline oxides' values were calculated beforehand in the DFT code, with the same PAW files. A threshold shift is the vacuum step of a blank, which is the same stack with a layer of HfO₂, less this stack's. The blank's layer has as many cations as this one. What HSE06 adds to the blank is taken from a blank with eight. No cell was tested for whether bonds still join the silica to the hafnia.", "check_against_measurements": "At this dose the method failed its check. With La, Al and Y, mean shifts from the blank were 0.37 V off, where predicting no shift gives 0.29, though the three came out in the measured order. From the stack with no layer, which wasn't the check's zero, they were 0.20 V off. The measured values were interpolated or scaled from other doses, and the other elements and quantities are unchecked at this one. Measured with Al alone, in other stacks: +40 mV for each 10¹⁴/cm² (Suarez-Segovia et al., IEEE Electron Device Letters), and +0.12 V for 0.56 nm of its oxide (Zheng et al., IEEE Transactions on Electron Devices, 2022).", "limits": "There is no silicon channel, gate metal or fixed charge, and the layer was put at the interface by hand. The potentials have no explicit long-range electrostatics. PET-MAD's energies favour large dipoles more than r²SCAN's do, so it probably exaggerates differences between layers. The slab's free faces can set its gap. The melt's height is fixed by an assumed volume for each oxide, which the added thickness mostly repeats.", "note": "This is one small glass. Its step scatters from glass to glass by 0.6 to 1.2 V, depending on the layer, so only the mean of many is a prediction. A state's shares are as the DFT code divides it among the atoms, and another division would give other shares.", "zero_of_the_shifts": "The blank only adds HfO₂ to HfO₂, which should shift nothing, yet its vacuum step lies 0.41 ± 0.05 V from that of the stack with no layer, for an unknown cause. So the zero of these shifts is unsure by about that much, and those from the blank were mostly more negative than the measured ones.", "threshold_shift_of_all_cells_V": {"mean": 0.295, "standard_error": 0.088, "cells": 125, "mean_from_the_stack_with_no_layer": 0.718}, "r2SCAN": {"vacuum_step_hafnia_less_silica_eV": -3.055, "slab_gap_eV": 3.761, "highest_filled_state_shares": {"Si": 0.04, "O": 0.96, "Hf": 0.0, "Al": 0.0}, "lowest_empty_state_shares": {"Si": 0.0, "O": 0.39, "Hf": 0.61, "Al": 0.0}, "threshold_shift_V": 0.805, "largest_force_left_eV_per_angstrom": 0.073, "dopants": {"Al": {"effective_coordination_number": 3.99, "oxygen_bond_angstrom": 1.777, "share_of_its_oxygens_on_Si": 0.44, "share_of_its_oxygens_on_Hf": 0.56}}, "Si_O_Si_bridges": 40, "oxygens_on_one_Si": 16, "O_O_bonds": 0}, "structure_from_the_learned_potentials": {"cell_angstrom": [10.5, 10.5, 30.0], "elements": "Si O O O O Si Si O O O Si O Si O O Si Si O Si Si O O O O O O O Si O O Si O O O O O O O Si O Si Si O O Si O Si O O O O Si O O O O Si O O O Si O O Si O O Si O O Si Si Si O Hf Hf O O O O O O O O Hf O Hf O O O O O Hf O Hf O Hf O O O O O Hf Hf O O Hf Hf O O O O O Hf Hf O O O O Hf Hf O O O O Hf Hf O O O O Hf Hf O O Hf Hf O Hf Hf O O O Hf O Al O O O O Al Al O O O O Al Al O O Al O O Al Al Al O O Al O Al O Al O O", "tags": "000001011011011100101010101100101100001101100101011011011110000110100100221222121111112221212121122121112212111222111122122112111222222112212211111111111111111111111111111111", "positions_angstrom": [[2.89, 8.423, 6.058], [7.888, 6.806, 6.406], [8.286, 2.009, 7.385], [9.665, 8.575, 5.91], [4.387, 8.602, 5.483], [0.215, 2.586, 13.712], [6.776, 9.222, 8.94], [4.113, 3.048, 10.201], [4.085, 9.125, 15.348], [8.072, 8.752, 8.076], [0.312, 8.525, 11.031], [9.601, 7.637, 10.388], [1.938, 3.24, 7.125], [7.371, 0.152, 9.44], [2.249, 9.642, 13.948], [9.145, 6.079, 10.169], [1.843, 8.073, 8.599], [3.144, 2.26, 6.646], [7.393, 6.116, 12.738], [1.388, 6.0, 6.6], [6.421, 2.048, 10.797], [4.971, 0.527, 5.893], [4.618, 1.042, 14.137], [1.742, 9.541, 5.701], [10.428, 5.211, 10.58], [8.966, 5.626, 8.594], [7.903, 5.759, 11.193], [0.752, 4.725, 11.85], [0.643, 9.047, 8.058], [0.4, 2.81, 6.821], [0.053, 1.135, 10.445], [2.182, 4.626, 6.362], [4.823, 9.22, 12.406], [1.139, 3.563, 14.699], [7.006, 9.18, 5.648], [5.868, 2.868, 6.337], [1.496, 6.551, 8.131], [10.315, 5.756, 6.302], [5.777, 1.433, 15.183], [6.254, 8.447, 10.253], [8.16, 8.385, 6.481], [7.575, 0.893, 10.858], [9.069, 1.514, 11.092], [10.125, 0.452, 6.43], [8.85, 5.644, 6.971], [1.522, 1.848, 10.679], [0.329, 9.528, 6.52], [1.725, 8.104, 10.225], [4.987, 1.571, 8.397], [10.361, 3.488, 12.45], [2.814, 6.574, 17.383], [9.874, 1.693, 7.402], [0.195, 10.081, 10.686], [7.234, 10.25, 11.972], [2.157, 7.042, 5.623], [6.961, 7.694, 12.687], [6.301, 8.898, 11.853], [2.19, 4.231, 11.293], [0.202, 8.583, 12.643], [5.635, 9.435, 7.813], [4.702, 1.822, 6.804], [6.578, 3.609, 8.699], [3.113, 8.473, 7.675], [2.519, 8.552, 15.18], [9.524, 2.372, 14.862], [1.97, 3.516, 8.71], [2.479, 3.104, 10.192], [10.328, 1.296, 8.887], [8.047, 4.34, 6.507], [5.539, 2.603, 9.547], [7.188, 3.207, 7.229], [5.518, 9.542, 6.199], [3.623, 2.111, 22.69], [0.122, 0.641, 24.083], [1.916, 2.388, 18.794], [7.118, 2.11, 22.694], [5.367, 4.598, 24.459], [5.373, 7.039, 24.51], [1.827, 9.021, 20.893], [5.374, 9.848, 24.456], [1.554, 3.242, 20.569], [5.426, 8.098, 17.342], [9.03, 8.613, 20.895], [3.677, 5.801, 20.654], [4.264, 4.858, 19.014], [0.063, 4.81, 20.312], [0.119, 4.639, 22.502], [0.117, 7.362, 22.697], [0.127, 9.89, 22.498], [5.619, 5.19, 16.346], [1.875, 9.845, 24.454], [7.267, 9.751, 20.345], [3.62, 4.639, 22.504], [3.59, 9.727, 20.278], [0.12, 2.113, 22.696], [7.006, 5.019, 20.398], [1.088, 1.721, 16.889], [3.62, 7.36, 22.7], [8.868, 4.598, 24.458], [1.02, 0.608, 19.105], [7.125, 7.358, 22.691], [0.334, 10.312, 17.193], [0.089, 9.93, 20.422], [1.669, 5.884, 20.639], [1.874, 1.786, 24.506], [3.623, 0.64, 24.081], [3.733, 4.648, 17.078], [8.866, 7.043, 24.517], [8.698, 3.429, 20.724], [8.182, 7.221, 16.352], [8.818, 6.03, 20.483], [3.626, 9.885, 22.499], [7.121, 5.892, 24.086], [8.869, 3.228, 22.985], [5.619, 6.195, 21.019], [10.023, 10.161, 15.221], [10.185, 3.27, 18.607], [2.445, 7.058, 14.782], [7.119, 0.643, 24.085], [8.87, 8.478, 22.982], [3.677, 7.62, 19.806], [1.868, 4.595, 24.458], [8.874, 9.851, 24.45], [5.428, 9.174, 20.836], [10.479, 3.436, 16.453], [1.87, 8.476, 22.982], [3.711, 2.737, 17.75], [7.046, 5.821, 18.44], [7.177, 0.693, 14.868], [5.368, 1.791, 24.512], [5.369, 3.23, 22.984], [5.373, 8.476, 22.983], [1.864, 7.037, 24.512], [7.121, 9.888, 22.501], [0.116, 5.891, 24.088], [5.17, 2.319, 19.172], [10.408, 6.285, 18.643], [1.871, 3.228, 22.982], [3.617, 5.89, 24.09], [10.222, 8.948, 18.663], [8.868, 1.791, 24.512], [7.122, 4.636, 22.503], [8.529, 2.126, 19.101], [3.576, 1.247, 19.847], [0.486, 9.963, 13.655], [3.509, 4.695, 14.987], [5.407, 0.831, 16.703], [8.922, 0.637, 20.361], [1.084, 5.756, 12.996], [9.226, 7.475, 19.391], [4.028, 10.019, 13.676], [6.936, 3.264, 18.375], [9.004, 1.086, 17.263], [1.66, 4.317, 17.518], [7.659, 8.35, 18.908], [7.066, 4.578, 17.168], [1.856, 5.412, 14.483], [3.625, 9.56, 18.178], [0.626, 1.134, 13.221], [9.023, 6.029, 15.446], [6.59, 0.886, 19.375], [5.586, 3.345, 20.804], [4.793, 9.745, 16.852], [7.014, 7.381, 17.584], [8.74, 0.884, 15.46], [6.107, 5.266, 13.276], [0.331, 5.727, 15.846], [5.293, 4.572, 14.619], [8.602, 5.914, 13.791], [3.844, 7.767, 18.123], [5.921, 3.03, 15.211], [1.108, 6.084, 17.424], [8.623, 4.459, 16.366], [1.615, 8.979, 16.445]]}, "structure_after_r2SCAN": {"cell_angstrom": [10.5, 10.5, 30.0], "elements": "Si O O O O Si Si O O O Si O Si O O Si Si O Si Si O O O O O O O Si O O Si O O O O O O O Si O Si Si O O Si O Si O O O O Si O O O O Si O O O Si O O Si O O Si O O Si Si Si O Hf Hf O O O O O O O O Hf O Hf O O O O O Hf O Hf O Hf O O O O O Hf Hf O O Hf Hf O O O O O Hf Hf O O O O Hf Hf O O O O Hf Hf O O O O Hf Hf O O Hf Hf O Hf Hf O O O Hf O Al O O O O Al Al O O O O Al Al O O Al O O Al Al Al O O Al O Al O Al O O", "tags": "000001011011011100101010101100101100001101100101011011011110000110100100221222121111112221212121122121112212111222111122122112111222222112212211111111111111111111111111111111", "positions_angstrom": [[2.89, 8.423, 6.058], [7.888, 6.806, 6.406], [8.286, 2.009, 7.385], [9.665, 8.575, 5.91], [4.387, 8.602, 5.483], [0.556, 2.524, 13.695], [6.776, 9.222, 8.94], [4.144, 3.023, 10.202], [4.459, 9.042, 15.33], [8.072, 8.752, 8.076], [0.409, 8.528, 11.03], [9.702, 7.631, 10.398], [1.938, 3.24, 7.125], [7.364, 0.16, 9.437], [2.583, 9.561, 13.977], [9.256, 6.074, 10.145], [1.843, 8.073, 8.599], [3.144, 2.26, 6.646], [7.67, 6.125, 12.741], [1.388, 6.0, 6.6], [6.447, 2.041, 10.802], [4.971, 0.527, 5.893], [5.039, 0.942, 14.149], [1.742, 9.541, 5.701], [10.533, 5.216, 10.618], [8.966, 5.626, 8.594], [8.05, 5.738, 11.188], [0.874, 4.723, 11.877], [0.643, 9.047, 8.058], [0.4, 2.81, 6.821], [0.076, 1.133, 10.432], [2.182, 4.626, 6.362], [5.003, 9.097, 12.411], [1.567, 3.472, 14.623], [7.006, 9.18, 5.648], [5.868, 2.868, 6.337], [1.496, 6.551, 8.131], [10.315, 5.756, 6.302], [6.24, 1.333, 15.143], [6.368, 8.393, 10.256], [8.16, 8.385, 6.481], [7.615, 0.898, 10.847], [9.104, 1.536, 11.092], [10.125, 0.452, 6.43], [8.85, 5.644, 6.971], [1.551, 1.837, 10.655], [0.329, 9.528, 6.52], [1.804, 8.135, 10.219], [4.987, 1.571, 8.397], [10.533, 3.461, 12.518], [3.371, 6.455, 17.36], [9.874, 1.693, 7.402], [0.201, 10.084, 10.73], [7.335, 10.239, 11.959], [2.157, 7.042, 5.623], [7.233, 7.701, 12.698], [6.485, 8.84, 11.84], [2.283, 4.204, 11.287], [0.457, 8.541, 12.646], [5.635, 9.435, 7.813], [4.702, 1.822, 6.804], [6.578, 3.609, 8.699], [3.113, 8.473, 7.675], [2.914, 8.421, 15.15], [9.958, 2.285, 14.93], [1.97, 3.516, 8.71], [2.517, 3.083, 10.166], [10.328, 1.296, 8.887], [8.047, 4.34, 6.507], [5.566, 2.589, 9.541], [7.188, 3.207, 7.229], [5.518, 9.542, 6.199], [4.225, 1.997, 22.64], [0.724, 0.527, 24.033], [2.445, 2.25, 18.714], [7.72, 1.997, 22.644], [5.969, 4.484, 24.409], [5.975, 6.925, 24.46], [2.423, 8.902, 20.846], [5.976, 9.734, 24.406], [2.107, 3.12, 20.49], [5.964, 8.02, 17.253], [9.61, 8.495, 20.851], [4.274, 5.667, 20.592], [4.838, 4.643, 18.987], [0.647, 4.712, 20.249], [0.721, 4.525, 22.452], [0.719, 7.248, 22.647], [0.73, 9.776, 22.448], [6.095, 5.078, 16.325], [2.477, 9.731, 24.404], [7.844, 9.674, 20.298], [4.222, 4.525, 22.454], [4.177, 9.606, 20.225], [0.722, 1.999, 22.646], [7.585, 4.901, 20.339], [1.566, 1.628, 16.85], [4.223, 7.246, 22.65], [9.47, 4.484, 24.408], [1.607, 0.459, 19.046], [7.727, 7.244, 22.641], [0.818, 10.21, 17.158], [0.674, 9.806, 20.37], [2.267, 5.758, 20.606], [2.477, 1.673, 24.456], [4.225, 0.527, 24.031], [4.217, 4.519, 17.034], [9.468, 6.929, 24.467], [9.287, 3.323, 20.705], [8.772, 7.193, 16.345], [9.38, 5.924, 20.426], [4.229, 9.771, 22.449], [7.723, 5.778, 24.036], [9.471, 3.114, 22.935], [6.202, 6.06, 20.993], [10.463, 10.074, 15.231], [10.698, 3.168, 18.553], [2.902, 6.938, 14.7], [7.722, 0.529, 24.035], [9.472, 8.364, 22.932], [4.293, 7.489, 19.75], [2.47, 4.481, 24.408], [9.476, 9.737, 24.4], [6.016, 9.074, 20.788], [10.961, 3.392, 16.428], [2.472, 8.362, 22.932], [4.219, 2.605, 17.683], [7.561, 5.782, 18.395], [7.647, 0.61, 14.825], [5.97, 1.677, 24.462], [5.972, 3.116, 22.934], [5.976, 8.362, 22.933], [2.466, 6.923, 24.462], [7.723, 9.774, 22.451], [0.718, 5.777, 24.038], [5.696, 2.253, 19.128], [10.986, 6.203, 18.619], [2.473, 3.115, 22.932], [4.22, 5.776, 24.04], [10.753, 8.843, 18.627], [9.47, 1.677, 24.462], [7.724, 4.522, 22.453], [9.055, 2.021, 19.094], [4.154, 1.124, 19.804], [0.84, 9.903, 13.629], [3.93, 4.577, 14.97], [5.913, 0.725, 16.67], [9.517, 0.527, 20.324], [1.304, 5.707, 13.041], [9.771, 7.376, 19.334], [4.346, 9.969, 13.691], [7.49, 3.223, 18.373], [9.475, 0.934, 17.289], [2.168, 4.243, 17.476], [8.206, 8.285, 18.867], [7.569, 4.525, 17.145], [2.268, 5.308, 14.409], [4.146, 9.441, 18.128], [0.96, 1.076, 13.194], [9.505, 5.983, 15.37], [7.153, 0.832, 19.37], [6.167, 3.222, 20.786], [5.283, 9.644, 16.78], [7.561, 7.342, 17.531], [9.184, 0.785, 15.493], [6.418, 5.249, 13.282], [0.814, 5.635, 15.812], [5.713, 4.462, 14.603], [8.911, 5.925, 13.766], [4.402, 7.659, 18.064], [6.365, 2.929, 15.162], [1.643, 6.035, 17.354], [9.112, 4.423, 16.322], [2.014, 8.758, 16.448]]}, "run_times": ["melt and quench of 2 cells with the learned potential PET-MAD, 64 runs (174 atoms): 3,056 to 6,190 s each on 4 vCPUs (AMD EPYC).", "r²SCAN relaxation, 128 runs (174 atoms): 103 to 1,002 s each on 16 vCPUs (AMD EPYC, Intel Xeon).", "HSE06 single point, 4 runs (174 atoms): 357 to 930 s each on 16 vCPUs (AMD EPYC, Intel Xeon)."]}